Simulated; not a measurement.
{"formula": "CsTaB2O6", "space_group": "Pmn2_1", "property": "Seebeck coefficient against doping and temperature", "of": {"carriers": "electrons"}, "method": {"name": "Boltzmann equation at a constant relaxation time, on HSE06's bands with spin–orbit coupling, as our own script fitted them to its levels and r²SCAN's", "program": "The DFT code and BoltzTraP2 26.3.1", "known_error": "In our only tests with gaps over 1 eV in r²SCAN, on three oxides and TiCoSb, whose gaps reach 2.2 eV, it fell short of all 14 measured coefficients, typically by a third. Our checks add no k-points between the lines that a note describes, so a value can occasionally be off by several times what they show, above all where many bands cross near an edge, as in a supercell."}, "notes": ["Each mass is that of one parabolic band with as many electrons and the same conductivity or Seebeck coefficient.", "The values without an axis are for grains of all orientations side by side.", "While one sign of carrier conducts, the coefficient depends on how the relaxation time changes with energy, and not on its length. The second set of values has scattering in proportion to the density of states, which in doped crystals missed measurements by more, nearly always falling short, and sometimes had the wrong sign.", "Doping only moves the Fermi level in the static crystal's bands, which is crude at 10²¹ per cm³. Phonon drag and polarons are left out, and whether the crystal can be so doped or so heated isn't calculated.", "The remaining notes are on the crystal's structure and ground state.", "In a wide-gap oxide of Ti, V, Nb, Ta, Mo or W, the gap in r²SCAN is typically 0 to 15% below the measured edge of absorption, by our tests."], "structure": {"cell": {"a": 7.606, "b": 3.91, "c": 9.834}, "sites": [["Cs", "2a", 0, -0.0164, 0], ["Ta", "2a", 0, 0.5592, 0.3852], ["B", "4b", 0.1626, 0.4938, 0.6741], ["O", "2a", 0, 0.0382, 0.3827], ["O", "2a", 0, 0.4806, 0.7402], ["O", "4b", 0.1756, 0.5334, 0.5378], ["O", "4b", 0.1914, 0.5368, 0.2517]], "relaxed_in": "r²SCAN", "starting_structure": "a measured one from the Crystallography Open Database"}, "values": {"net_doping_per_cm3": [1e+18, 1e+19, 1e+20, 1e+21], "seebeck_coefficient_microvolt_per_K": {"300 K": [-466, -273, -118, -40], "600 K": [-586, -390, -211, -76], "900 K": [-655, -458, -268, -106]}, "seebeck_coefficient_with_scattering_by_density_of_states_microvolt_per_K": {"300 K": [-407, -215, -57, -37], "600 K": [-502, -306, -128, -56], "900 K": [-570, -373, -189, -73]}, "seebeck_coefficient_by_axis_microvolt_per_K": {"a": {"300 K": [-459, -265, -108, -32], "600 K": [-570, -373, -194, -60], "900 K": [-634, -436, -246, -84]}, "b": {"300 K": [-473, -279, -124, -44], "600 K": [-597, -401, -221, -83], "900 K": [-667, -470, -279, -115]}, "c": {"300 K": [-460, -266, -110, -36], "600 K": [-575, -379, -201, -68], "900 K": [-643, -445, -256, -94]}}, "conductivity_over_relaxation_time_1e18_per_ohm_m_s": {"300 K": [0.037, 0.36, 3.4, 28], "600 K": [0.033, 0.33, 3.2, 27], "900 K": [0.031, 0.31, 3.0, 26]}, "conductivity_over_relaxation_time_by_axis_1e18_per_ohm_m_s": {"a": {"300 K": [0.023, 0.22, 2.0, 13], "600 K": [0.019, 0.19, 1.7, 12], "900 K": [0.016, 0.16, 1.5, 11]}, "b": {"300 K": [0.056, 0.56, 5.5, 51], "600 K": [0.054, 0.54, 5.3, 51], "900 K": [0.053, 0.53, 5.2, 50]}, "c": {"300 K": [0.032, 0.31, 2.8, 20], "600 K": [0.027, 0.26, 2.5, 19], "900 K": [0.023, 0.23, 2.2, 18]}}, "fermi_level_above_the_conduction_band_bottom_eV": {"300 K": [-0.07, -0.01, 0.09, 0.29], "600 K": [-0.21, -0.09, 0.05, 0.29], "900 K": [-0.38, -0.2, -0.01, 0.27]}, "conductivity_mass_in_electron_masses": {"300 K": [0.77, 0.77, 0.83, 1.0], "600 K": [0.85, 0.85, 0.89, 1.0], "900 K": [0.92, 0.92, 0.94, 1.1]}, "seebeck_mass_in_electron_masses": {"300 K": [0.81, 0.82, 0.94, 1.3], "600 K": [1.0, 1.0, 1.1, 1.3], "900 K": [1.2, 1.2, 1.2, 1.3]}, "highest_power_factor_over_relaxation_time_1e10_W_per_m_K2_s": {"300 K": 7.0, "600 K": 19, "900 K": 32}, "doping_at_that_power_factor_per_cm3": {"300 K": 5e+20, "600 K": 4e+20, "900 K": 6e+20}, "seebeck_coefficient_at_that_power_factor_microvolt_per_K": {"300 K": -71, "600 K": -122, "900 K": -144}, "with_a_coefficient_of_at_least_100_microvolt_per_K": {"highest_power_factor_over_relaxation_time_1e10_W_per_m_K2_s": {"300 K": 5.1}, "doping_at_that_power_factor_per_cm3": {"300 K": 2e+20}, "seebeck_coefficient_at_that_power_factor_microvolt_per_K": {"300 K": -101}}, "gap_of_these_bands_eV": 4.93}, "ground_state": {"method": "r²SCAN", "program": "dft", "energy_above_hull_meV_per_atom": 0, "magnetic_order": "none"}, "notes_on_the_results": {"notes": ["The bands are r²SCAN's, corrected by a fit to HSE06's own levels at 39 k-points. Near the edges the fit misses a point that is left out of it by about 5 meV, on average.", "The bands have a gap of 4.93 eV, against a gap of 3.91 eV in r²SCAN with spin–orbit coupling.", "Within 0.3 eV of their bottom, the conduction bands have minima at Γ (one valley) and at the zone-boundary point k = (0.5, 0, 0.5) (one valley, 0.19 eV higher). Here k is in the reciprocal axes of the conventional cell. Valleys with a barrier of under 15 meV between them count as one. Where two bands cross, the interpolation can make the crossing look like a valley.", "The sums count the calculated bands' states within 1.2 eV of the band edges, with BoltzTraP2's limit on the Fermi function's argument (fd._FD_XMAX) set to 60. For the second set, our script finds the mean squared velocity at each energy in bins of 0.005 meV, on up to eight randomly shifted k-meshes.", "BoltzTraP2 interpolated the bands from 739 k-points that symmetry leaves distinct, and misses further points near the edges by about 1 meV. The crystal's lattice planes lie up to 9.8 Å apart, so each k-point near a band edge was put on a line of 12 across the zone, at right angles to those planes. As a check, the sums were repeated with lines of half as many, and with a Fourier series that is smoother from one line to the next, each time with other random shifts. That changes the given tables of Seebeck coefficients and conductivities by 4% or less, with a coefficient's size taken as at least 86 μV/K and at most 500.", "The highest power factor is sought among the dopings of 10¹⁷ to 10²¹ per cm³ that give the coefficient the carriers' own sign, and leave the Fermi level within 0.5 eV of the gap. At 300 K its coefficient is under 100 μV/K in size, so the carriers' own conduction of heat would leave a poor thermoelectric."]}, "run_times": {"this_property": ["r²SCAN+SOC single point with band energies, 6 runs (20 atoms, 36 k-points): from 15 s (bands at 9 k-points) to 71 s (bands at 88 k-points) on 16 vCPUs (AMD EPYC), summing to 5.2 min.", "Gaussian-process model of a hybrid's correction to the bands, 3 runs: 2 to 3 s each on 4 vCPUs, summing to 8 s.", "HSE06+SOC single point with band energies, 2 runs (20 atoms, 20 k-points, light settings): 3.2 min (bands at 12 k-points) and 3.8 min (bands at 18 k-points) on 16 vCPUs (AMD EPYC).", "r²SCAN+SOC single point with band energies, 4 runs (20 atoms, 36 k-points): from 86 s to 2.8 min (both of those: bands at 102 k-points) on 16 vCPUs (Intel Xeon), summing to 8.4 min.", "BoltzTraP2, band interpolation and Boltzmann transport, 3 runs (20 atoms, 32 bands): from 47 s (583 irreducible k-points) to 53 s (739 irreducible k-points) on 4 vCPUs (Intel Xeon), summing to 2.5 min.", "BoltzTraP2, band interpolation and search for valleys (20 atoms, 32 bands, 338 irreducible k-points): 5 s on 4 vCPUs (Intel Xeon).", "Together these used 5.7 vCPU-hours."]}}